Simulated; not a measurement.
{"formula": "Ag2PdF8", "space_group": "C2/m", "property": "relaxed structure and formation energy", "method": {"name": "r²SCAN", "program": "dft", "known_error": "On oxides and halides in our tests, it missed measured formation enthalpies by 0.07 eV per atom and volumes by 1% on average. Its competing phases and elements may have used any of our builds. Put on one zero, their energies agreed within 0.13 meV per atom in nine of ten, but about one magnetic run in fifty ended in another state."}, "notes": ["The hull is built from a list of measured and predicted phases of these elements, in the same method. Most of those were relaxed by a learned potential and then loosely by DFT, which in a few left the potential's cell as it was.", "In our tests the cohesive energies of 22 transition metals missed by 0.4 eV per atom on average, and a compound carries its elements' errors in proportion.", "A label such as F1 counts that element's sites, in the structure's order.", "The formation energy is relative to fcc Ag, fcc Pd (ferromagnetic in r²SCAN, unlike the real metal; the moments lower that metal by about 10 meV per Pd atom) and F₂ molecules.", "Its gap is called direct or indirect in the zone of the magnetic cell, which is twice as large as the crystal's primitive cell and folds its bands.", "r²SCAN can choose the wrong magnetic order, or give one to a crystal that really has none."], "caution": "Some of these results are doubtful; see the notes after them.", "values": {"formation_energy_eV_per_atom": -1.356, "energy_above_hull_meV_per_atom": 37, "cohesive_energy_eV_per_atom": 2.89, "band_gap_eV": 0.56, "gap_is_direct": false, "least_direct_gap_eV": 0.83, "density_g_per_cm3": 5.32, "volume_Å3_per_atom": 13.46, "magnetic_order": "antiferromagnetic", "kind_of_order_is_decided_in_this_method": true, "net_moment_μB_per_formula_unit": 0.0, "dimensions_of_bonding": 3, "is_polar": false, "nearest_neighbours_Å": {"Pd–F": 1.92, "Ag–F": 2.03}, "neighbours": {"Ag": "6 F at 2.03 to 2.40 Å [AgF₆ octahedron, uneven bonds, angles 73 to 105°]", "Pd": "6 F (2 at 1.92 and 4 at 1.93 Å) [PdF₆ octahedron]", "F1": "1 Pd at 1.92 Å and 1 Ag at 2.08 Å (Pd–F–Ag 128°)", "F2": "3 Ag (1 at 2.03, 1 at 2.37 and 1 at 2.40 Å)", "F3": "1 Pd at 1.93 Å and 1 Ag at 2.25 Å (Pd–F–Ag 140°)"}, "shortest_distances_of_other_pairs_Å": {"Ag–Ag": 3.36, "Ag–Pd": 3.6}, "lowest_mixture_of_other_formulas": [{"formula": "AgPdF6", "space_group": "P-1", "share_of_atoms": 0.727, "formation_energy_eV_per_atom": -1.416, "structure_is_from": "the Materials Project"}, {"formula": "AgF2", "space_group": "Pbca", "share_of_atoms": 0.273, "formation_energy_eV_per_atom": -1.328, "structure_is_from": "the Materials Project"}], "energy_above_that_mixture_meV_per_atom": 37}, "structure": {"cell": {"a": 9.01, "b": 7.105, "c": 4.659, "beta": 96.83}, "sites": [["Ag", "4i", 0.3582, 0, 0.7309], ["Pd", "2a", 0, 0, 0], ["F", "4i", 0.1259, 0, 0.6941], ["F", "4i", 0.4159, 0, 0.2476], ["F", "8j", 0.1302, 0.1877, 0.1932]], "relaxed_in": "r²SCAN", "before_relaxation": {"source": "a calculated one from the Alexandria database", "space_group": "C2/m", "cell": {"a": 9.407, "b": 7.248, "c": 4.683, "beta": 92.49}, "sites": [["Ag", "4i", 0.3681, 0, 0.7505], ["Pd", "2a", 0, 0, 0], ["F", "4i", 0.1411, 0, 0.7045], ["F", "4i", 0.4061, 0, 0.2575], ["F", "8j", 0.1164, 0.1898, 0.1987]]}}, "notes_on_the_results": {"notes": ["DFT reaches this structure both by itself and after a learned potential has taken the relaxation's first steps. No distortion of lower symmetry was looked for, except any that an order of spins or orbitals brings, so the crystal may be unstable against one.", "Through its 6 F, Ag shares edges with 2 Ag, and corners with 2 Ag (Ag–F–Ag 155°) and 3 Pd. Through its 6 F, Pd shares corners with 6 Ag.", "Another structure of this formula, one built by analogy with a form of PdAu₂F₈, in space group P2_1/c, lies 5 meV per atom below the crystal, which counts as a tie, and its volume is about 5% smaller.", "Without a U, the gap in r²SCAN of a compound with moments on an open d shell can be several times too narrow."]}, "run_times": {"relaxation_and_ground_state": ["The learned potential PET-MAD, first guess at the structure, which DFT may not use (11 atoms): 14 s on 4 vCPUs (AMD EPYC).", "r²SCAN single point, 6 runs (11 atoms): from 8 s (128 k-points, light settings) to 21 s (128 k-points, spin-polarised, light settings) on 4 vCPUs (AMD EPYC), summing to 84 s.", "r²SCAN single point, 13 runs (spin-polarised): from 9 s (22 atoms, 72 k-points, light settings) to 22 s (22 atoms, 64 k-points, light settings) on 16 vCPUs (AMD EPYC), summing to 2.9 min.", "r²SCAN relaxation, 4 runs (spin-polarised): from 8 s (11 atoms, 64 k-points, 2 steps) to 20 s (11 atoms, 90 k-points, 8 steps) on 16 vCPUs (AMD EPYC), summing to 60 s.", "r²SCAN single point with band energies, 3 runs (22 atoms, 144 k-points, spin-polarised): from 21 s (bands at 15 k-points) to 58 s (bands at 232 k-points) on 16 vCPUs (AMD EPYC), summing to 1.8 min.", "Together these used 97 vCPU-minutes."]}}